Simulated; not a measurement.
{"formula": "V6WCr", "space_group": "Cmmm", "property": "Bader charges", "method": {"name": "r²SCAN, with Bader's analysis of the density", "program": "our DFT code", "known_error": "In our tests on over 100 crystals, our DFT code's and VASP's mean charges of an element differed by 0.01 e in the median, and by about 0.3 e at most, in perchlorates, where our DFT code's match a calculation with all the electrons."}, "notes": ["Sites are numbered by element in the order of the structure's list, and are given only where an element's atoms differ by 0.05 e or more.", "A Bader charge is not an oxidation state: in a salt it's usually smaller, and in an alloy it also counts how the atoms share the space.", "Our own script averages the atoms' charges, and gives any maximum of the density on a bond between two like atoms of a non-metal or metalloid to those atoms.", "Electrons between the atoms, as in an electride, count as an atom's unless the density has a maximum there.", "The values leave out spin–orbit coupling.", "The remaining notes are on the crystal's structure and ground state.", "r²SCAN puts the magnetic metals Cr, Fe and Co too low in energy beside many of their compounds, so one that has been made can seem unstable, most of all where that element is among its competing phases.", "r²SCAN can give a metal moments that are too large, or that the real one lacks, and can choose the wrong order."], "structure": {"cell": {"a": 5.993, "b": 8.537, "c": 4.204}, "sites": [["V", "4e", 0.25, 0.25, 0], ["V", "4h", 0.2552, 0, 0.5], ["V", "4j", 0, 0.2524, 0.5], ["W", "2a", 0, 0, 0], ["Cr", "2b", 0.5, 0, 0]], "relaxed_in": "r²SCAN", "starting_structure": "a calculated one from the Alexandria database"}, "values": {"mean_charges_e": {"V": 0.3, "W": -1.38, "Cr": -0.44}, "charges_of_unlike_sites_e": {"V1": 0.35, "V2": 0.35, "V3": 0.21}, "mean_basin_volumes_Å3": {"V": 12.1, "W": 20.6, "Cr": 14.3}}, "ground_state": {"method": "r²SCAN", "program": "our DFT code", "energy_above_hull_meV_per_atom": 34, "magnetic_order": "antiferromagnetic"}, "run_times": {"this_property": ["Our DFT code, r²SCAN single point with Bader charges (16 atoms, 432 k-points, spin-polarised): 1.8 min on 16 vCPUs (AMD EPYC)."]}}